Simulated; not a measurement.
{"formula": "MnRu", "space_group": "Pm-3m", "property": "Bader charges", "method": {"name": "r²SCAN, with Bader's analysis of the density", "program": "our DFT code", "known_error": "In our tests on over 100 crystals, our DFT code's and VASP's mean charges of an element differed by 0.01 e in the median, and by about 0.3 e at most, in perchlorates, where our DFT code's match a calculation with all the electrons."}, "notes": ["A Bader charge is not an oxidation state: in a salt it's usually smaller, and in an alloy it also counts how the atoms share the space.", "Our own script averages the atoms' charges, and gives any maximum of the density on a bond between two like atoms of a non-metal or metalloid to those atoms.", "Electrons between the atoms, as in an electride, count as an atom's unless the density has a maximum there.", "The remaining notes are on the crystal's structure and ground state.", "r²SCAN can give a metal moments that are too large, or that the real one lacks, and can choose the wrong order.", "r²SCAN's large moments on Mn made several metals' volumes over 5% too large in our tests."], "values": {"mean_charges_e": {"Mn": 0.7, "Ru": -0.7}, "mean_basin_volumes_Å3": {"Mn": 10.1, "Ru": 16.8}}, "structure": {"cell": {"a": 2.994}, "sites": [["Mn", "1a", 0, 0, 0], ["Ru", "1b", 0.5, 0.5, 0.5]], "relaxed_in": "r²SCAN", "starting_structure": "a calculated one from the Open Quantum Materials Database"}, "ground_state": {"method": "r²SCAN", "program": "our DFT code", "energy_above_hull_meV_per_atom": 0, "magnetic_order": "ferromagnetic"}, "run_times": {"this_property": ["Our DFT code, r²SCAN single point with Bader charges (2 atoms, 8,788 k-points, spin-polarised): 17 s on 4 vCPUs (AMD EPYC)."]}}